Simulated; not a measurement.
{"series": "As on the Ga site of Al₀.₂₅Ga₀.₇₅As in a stack of Al₀.₂₅Ga₀.₇₅As on GaAs(001), by its depth at interface 1, the (001) interface of GaAs under Al₀.₂₅Ga₀.₇₅As", "what_changes": "its depth, and with it the local bonds and strain, and the potential of any built-in field, which in a glass is an accident of this small cell", "about": "These values are gathered from the members' own records, and the series may have further members that aren't given here. A pair of members is compared in the methods that have both. The methods disagree on it if two put it in opposite orders, each by more than any stated margin, and it's otherwise too close to tell if one is within that margin. Signs are counted likewise. A percentage is null where the mean size is within the margin. Agreement between methods doesn't show that they're right.", "quantities": [{"quantity": "the level +2/+1, in eV over the valence edge of GaAs", "methods_and_checks": ["Plane-wave PAW DFT, with waves that fade out about a cutoff of 510 eV and end at 561, the one k-point (¼, ¼, ¼) and 0.01 eV of Gaussian smearing. The meta-GGA r²SCAN and the screened hybrid HSE06 each relaxed all the atoms, at a fixed lattice. Each cell is a periodic stack of 200 to 350 atoms or so, and a charge's images are corrected for in a model of layered dielectrics. Each charge has the lowest form that a search found near that site with the charge kept at the defect. Where a level lies outside the stack's gap, one of its charges is only metastable, and may lie several eV over a form that gives its carrier to the bands. A layer's band edges are calculated apart, in the same functional on a k-mesh, and lined up by the potential at its inner atoms. They are the bulk material's, and lack a thin layer's confinement, though a monolayer's are those of the lone sheet. A crystal's have r²SCAN's shift from spin–orbit coupling, which nothing else has, and a glass's lie in the tails of its bands. Against 10 measured levels of dangling bonds at Si and SiC under SiO₂, HSE06 was 0.58 eV off on average (28% of the gap). That failed our check, as it did no better between like cases than predicting no change. On Si its +1/0 levels were on average 0.31 eV too low (28%), and its 0/−1 levels 0.13 eV too high (12%). On SiC those of a C adatom over a second-layer C, which may not be the measured centre, were 2.01 eV too high (62%). Against 46 measured levels of main-group defects in bulk crystals, placed in the middle of such stacks' channels, HSE06 gave a value for 43, and was 0.13 eV off on average (7% of the gap). That missed our marks, but beat predicting no change between like cases. Against 24 measured levels of transition metals placed likewise, HSE06 was 0.18 eV off on average (13% of the gap). That passed our check. Against 7 measured valence offsets of heterojunctions, HSE06 was 0.12 eV off on average (23% of their size). That missed our marks, but beat predicting no change between like cases. HSE06's isotropic hyperfine couplings were a median of 22% from 9 measured ones. That missed our marks, but beat predicting no change between like cases."], "members": [{"member": "0.7 Å into the Al₀.₂₅Ga₀.₇₅As from interface 1, the (001) interface of GaAs under Al₀.₂₅Ga₀.₇₅As (at Ga105, which was bonded to four As)", "HSE06": 0.31, "HISS": 0.49, "TASK": 0.23, "r²SCAN": 0.05}, {"member": "3.5 Å into the Al₀.₂₅Ga₀.₇₅As from interface 1, the (001) interface of GaAs under Al₀.₂₅Ga₀.₇₅As (at Ga127, which was bonded to four As)", "HSE06": 0.29, "HISS": 0.46, "TASK": 0.2, "r²SCAN": 0.02}, {"member": "6.4 Å into the Al₀.₂₅Ga₀.₇₅As from interface 1, the (001) interface of GaAs under Al₀.₂₅Ga₀.₇₅As (at Ga137, which was bonded to four As)", "HSE06": 0.28, "HISS": 0.45, "TASK": 0.18, "r²SCAN": 0.01}], "agreement": {"margin": 0.05, "HISS against HSE06": {"on_each_member's_sign": {"agree": 3, "disagree": 0}, "on_each_pair's_order": {"agree": 0, "disagree": 0, "too_close_to_tell": 3}, "mean_difference": 0.173, "mean_absolute_difference_as_percent_of_the_mean_size": 59.1, "mean_absolute_difference_in_changes_between_members_as_percent_of_their_mean_size": null}, "TASK against HSE06": {"on_each_member's_sign": {"agree": 3, "disagree": 0}, "on_each_pair's_order": {"agree": 0, "disagree": 0, "too_close_to_tell": 3}, "mean_difference": -0.09, "mean_absolute_difference_as_percent_of_the_mean_size": 30.7, "mean_absolute_difference_in_changes_between_members_as_percent_of_their_mean_size": null}, "r²SCAN against HSE06": {"on_each_member's_sign": {"agree": 0, "disagree": 0, "too_close_to_tell": 3}, "on_each_pair's_order": {"agree": 0, "disagree": 0, "too_close_to_tell": 3}, "mean_difference": -0.267, "mean_absolute_difference_as_percent_of_the_mean_size": 90.9, "mean_absolute_difference_in_changes_between_members_as_percent_of_their_mean_size": null}}}, {"quantity": "the level +1/0, in eV over the valence edge of GaAs", "methods_and_checks": ["Plane-wave PAW DFT, with waves that fade out about a cutoff of 510 eV and end at 561, the one k-point (¼, ¼, ¼) and 0.01 eV of Gaussian smearing. The meta-GGA r²SCAN and the screened hybrid HSE06 each relaxed all the atoms, at a fixed lattice. Each cell is a periodic stack of 200 to 350 atoms or so, and a charge's images are corrected for in a model of layered dielectrics. Each charge has the lowest form that a search found near that site with the charge kept at the defect. Where a level lies outside the stack's gap, one of its charges is only metastable, and may lie several eV over a form that gives its carrier to the bands. A layer's band edges are calculated apart, in the same functional on a k-mesh, and lined up by the potential at its inner atoms. They are the bulk material's, and lack a thin layer's confinement, though a monolayer's are those of the lone sheet. A crystal's have r²SCAN's shift from spin–orbit coupling, which nothing else has, and a glass's lie in the tails of its bands. Against 10 measured levels of dangling bonds at Si and SiC under SiO₂, HSE06 was 0.58 eV off on average (28% of the gap). That failed our check, as it did no better between like cases than predicting no change. On Si its +1/0 levels were on average 0.31 eV too low (28%), and its 0/−1 levels 0.13 eV too high (12%). On SiC those of a C adatom over a second-layer C, which may not be the measured centre, were 2.01 eV too high (62%). Against 46 measured levels of main-group defects in bulk crystals, placed in the middle of such stacks' channels, HSE06 gave a value for 43, and was 0.13 eV off on average (7% of the gap). That missed our marks, but beat predicting no change between like cases. Against 24 measured levels of transition metals placed likewise, HSE06 was 0.18 eV off on average (13% of the gap). That passed our check. Against 7 measured valence offsets of heterojunctions, HSE06 was 0.12 eV off on average (23% of their size). That missed our marks, but beat predicting no change between like cases. HSE06's isotropic hyperfine couplings were a median of 22% from 9 measured ones. That missed our marks, but beat predicting no change between like cases."], "members": [{"member": "0.7 Å into the Al₀.₂₅Ga₀.₇₅As from interface 1, the (001) interface of GaAs under Al₀.₂₅Ga₀.₇₅As (at Ga105, which was bonded to four As)", "HSE06": 0.68, "HISS": 0.88, "TASK": 0.64, "r²SCAN": 0.43}, {"member": "3.5 Å into the Al₀.₂₅Ga₀.₇₅As from interface 1, the (001) interface of GaAs under Al₀.₂₅Ga₀.₇₅As (at Ga127, which was bonded to four As)", "HSE06": 0.65, "HISS": 0.86, "TASK": 0.61, "r²SCAN": 0.41}, {"member": "6.4 Å into the Al₀.₂₅Ga₀.₇₅As from interface 1, the (001) interface of GaAs under Al₀.₂₅Ga₀.₇₅As (at Ga137, which was bonded to four As)", "HSE06": 0.64, "HISS": 0.85, "TASK": 0.6, "r²SCAN": 0.4}], "agreement": {"margin": 0.05, "HISS against HSE06": {"on_each_member's_sign": {"agree": 3, "disagree": 0}, "on_each_pair's_order": {"agree": 0, "disagree": 0, "too_close_to_tell": 3}, "mean_difference": 0.207, "mean_absolute_difference_as_percent_of_the_mean_size": 31.5, "mean_absolute_difference_in_changes_between_members_as_percent_of_their_mean_size": null}, "TASK against HSE06": {"on_each_member's_sign": {"agree": 3, "disagree": 0}, "on_each_pair's_order": {"agree": 0, "disagree": 0, "too_close_to_tell": 3}, "mean_difference": -0.04, "mean_absolute_difference_as_percent_of_the_mean_size": 6.1, "mean_absolute_difference_in_changes_between_members_as_percent_of_their_mean_size": null}, "r²SCAN against HSE06": {"on_each_member's_sign": {"agree": 3, "disagree": 0}, "on_each_pair's_order": {"agree": 0, "disagree": 0, "too_close_to_tell": 3}, "mean_difference": -0.243, "mean_absolute_difference_as_percent_of_the_mean_size": 37.1, "mean_absolute_difference_in_changes_between_members_as_percent_of_their_mean_size": null}}}, {"quantity": "the level 0/−1, in eV over the valence edge of GaAs", "methods_and_checks": ["Plane-wave PAW DFT, with waves that fade out about a cutoff of 510 eV and end at 561, the one k-point (¼, ¼, ¼) and 0.01 eV of Gaussian smearing. The meta-GGA r²SCAN and the screened hybrid HSE06 each relaxed all the atoms, at a fixed lattice. Each cell is a periodic stack of 200 to 350 atoms or so, and a charge's images are corrected for in a model of layered dielectrics. Each charge has the lowest form that a search found near that site with the charge kept at the defect. Where a level lies outside the stack's gap, one of its charges is only metastable, and may lie several eV over a form that gives its carrier to the bands. A layer's band edges are calculated apart, in the same functional on a k-mesh, and lined up by the potential at its inner atoms. They are the bulk material's, and lack a thin layer's confinement, though a monolayer's are those of the lone sheet. A crystal's have r²SCAN's shift from spin–orbit coupling, which nothing else has, and a glass's lie in the tails of its bands. Against 10 measured levels of dangling bonds at Si and SiC under SiO₂, HSE06 was 0.58 eV off on average (28% of the gap). That failed our check, as it did no better between like cases than predicting no change. On Si its +1/0 levels were on average 0.31 eV too low (28%), and its 0/−1 levels 0.13 eV too high (12%). On SiC those of a C adatom over a second-layer C, which may not be the measured centre, were 2.01 eV too high (62%). Against 46 measured levels of main-group defects in bulk crystals, placed in the middle of such stacks' channels, HSE06 gave a value for 43, and was 0.13 eV off on average (7% of the gap). That missed our marks, but beat predicting no change between like cases. Against 24 measured levels of transition metals placed likewise, HSE06 was 0.18 eV off on average (13% of the gap). That passed our check. Against 7 measured valence offsets of heterojunctions, HSE06 was 0.12 eV off on average (23% of their size). That missed our marks, but beat predicting no change between like cases. HSE06's isotropic hyperfine couplings were a median of 22% from 9 measured ones. That missed our marks, but beat predicting no change between like cases."], "members": [{"member": "0.7 Å into the Al₀.₂₅Ga₀.₇₅As from interface 1, the (001) interface of GaAs under Al₀.₂₅Ga₀.₇₅As (at Ga105, which was bonded to four As)", "HSE06": 1.64, "HISS": 1.87, "TASK": 1.61, "r²SCAN": 1.41}, {"member": "3.5 Å into the Al₀.₂₅Ga₀.₇₅As from interface 1, the (001) interface of GaAs under Al₀.₂₅Ga₀.₇₅As (at Ga127, which was bonded to four As)", "HSE06": 1.59, "HISS": 1.83, "TASK": 1.55, "r²SCAN": 1.38}, {"member": "6.4 Å into the Al₀.₂₅Ga₀.₇₅As from interface 1, the (001) interface of GaAs under Al₀.₂₅Ga₀.₇₅As (at Ga137, which was bonded to four As)", "HSE06": 1.6, "HISS": 1.83, "TASK": 1.56, "r²SCAN": 1.38}], "agreement": {"margin": 0.05, "HISS against HSE06": {"on_each_member's_sign": {"agree": 3, "disagree": 0}, "on_each_pair's_order": {"agree": 0, "disagree": 0, "too_close_to_tell": 3}, "mean_difference": 0.233, "mean_absolute_difference_as_percent_of_the_mean_size": 14.5, "mean_absolute_difference_in_changes_between_members_as_percent_of_their_mean_size": null}, "TASK against HSE06": {"on_each_member's_sign": {"agree": 3, "disagree": 0}, "on_each_pair's_order": {"agree": 0, "disagree": 0, "too_close_to_tell": 3}, "mean_difference": -0.0367, "mean_absolute_difference_as_percent_of_the_mean_size": 2.3, "mean_absolute_difference_in_changes_between_members_as_percent_of_their_mean_size": null}, "r²SCAN against HSE06": {"on_each_member's_sign": {"agree": 3, "disagree": 0}, "on_each_pair's_order": {"agree": 0, "disagree": 0, "too_close_to_tell": 3}, "mean_difference": -0.22, "mean_absolute_difference_as_percent_of_the_mean_size": 13.7, "mean_absolute_difference_in_changes_between_members_as_percent_of_their_mean_size": null}}}, {"quantity": "the formation energy of charge +2, in eV, with atoms exchanged with their elements and the Fermi level at the valence edge of GaAs", "methods_and_checks": ["Plane-wave PAW DFT, with waves that fade out about a cutoff of 510 eV and end at 561, the one k-point (¼, ¼, ¼) and 0.01 eV of Gaussian smearing. The meta-GGA r²SCAN and the screened hybrid HSE06 each relaxed all the atoms, at a fixed lattice. Each cell is a periodic stack of 200 to 350 atoms or so, and a charge's images are corrected for in a model of layered dielectrics. Each charge has the lowest form that a search found near that site with the charge kept at the defect. Where a level lies outside the stack's gap, one of its charges is only metastable, and may lie several eV over a form that gives its carrier to the bands. A layer's band edges are calculated apart, in the same functional on a k-mesh, and lined up by the potential at its inner atoms. They are the bulk material's, and lack a thin layer's confinement, though a monolayer's are those of the lone sheet. A crystal's have r²SCAN's shift from spin–orbit coupling, which nothing else has, and a glass's lie in the tails of its bands. Against 10 measured levels of dangling bonds at Si and SiC under SiO₂, HSE06 was 0.58 eV off on average (28% of the gap). That failed our check, as it did no better between like cases than predicting no change. On Si its +1/0 levels were on average 0.31 eV too low (28%), and its 0/−1 levels 0.13 eV too high (12%). On SiC those of a C adatom over a second-layer C, which may not be the measured centre, were 2.01 eV too high (62%). Against 46 measured levels of main-group defects in bulk crystals, placed in the middle of such stacks' channels, HSE06 gave a value for 43, and was 0.13 eV off on average (7% of the gap). That missed our marks, but beat predicting no change between like cases. Against 24 measured levels of transition metals placed likewise, HSE06 was 0.18 eV off on average (13% of the gap). That passed our check. Against 7 measured valence offsets of heterojunctions, HSE06 was 0.12 eV off on average (23% of their size). That missed our marks, but beat predicting no change between like cases. HSE06's isotropic hyperfine couplings were a median of 22% from 9 measured ones. That missed our marks, but beat predicting no change between like cases."], "members": [{"member": "0.7 Å into the Al₀.₂₅Ga₀.₇₅As from interface 1, the (001) interface of GaAs under Al₀.₂₅Ga₀.₇₅As (at Ga105, which was bonded to four As)", "HSE06": 1.53, "HISS": 1.39, "r²SCAN": 1.93}, {"member": "3.5 Å into the Al₀.₂₅Ga₀.₇₅As from interface 1, the (001) interface of GaAs under Al₀.₂₅Ga₀.₇₅As (at Ga127, which was bonded to four As)", "HSE06": 1.56, "HISS": 1.42, "r²SCAN": 1.97}, {"member": "6.4 Å into the Al₀.₂₅Ga₀.₇₅As from interface 1, the (001) interface of GaAs under Al₀.₂₅Ga₀.₇₅As (at Ga137, which was bonded to four As)", "HSE06": 1.57, "HISS": 1.43, "r²SCAN": 1.98}], "agreement": {"margin": 0.05, "all methods": {"on_each_member's_sign": {"agree": 3, "disagree": 0}, "on_each_pair's_order": {"agree": 0, "disagree": 0, "too_close_to_tell": 3}}, "HISS against HSE06": {"on_each_member's_sign": {"agree": 3, "disagree": 0}, "on_each_pair's_order": {"agree": 0, "disagree": 0, "too_close_to_tell": 3}, "mean_difference": -0.14, "mean_absolute_difference_as_percent_of_the_mean_size": 9.0, "mean_absolute_difference_in_changes_between_members_as_percent_of_their_mean_size": null}, "r²SCAN against HSE06": {"on_each_member's_sign": {"agree": 3, "disagree": 0}, "on_each_pair's_order": {"agree": 0, "disagree": 0, "too_close_to_tell": 3}, "mean_difference": 0.407, "mean_absolute_difference_as_percent_of_the_mean_size": 26.2, "mean_absolute_difference_in_changes_between_members_as_percent_of_their_mean_size": null}}}, {"quantity": "the formation energy of charge +1, in eV, with atoms exchanged with their elements and the Fermi level at the valence edge of GaAs", "methods_and_checks": ["Plane-wave PAW DFT, with waves that fade out about a cutoff of 510 eV and end at 561, the one k-point (¼, ¼, ¼) and 0.01 eV of Gaussian smearing. The meta-GGA r²SCAN and the screened hybrid HSE06 each relaxed all the atoms, at a fixed lattice. Each cell is a periodic stack of 200 to 350 atoms or so, and a charge's images are corrected for in a model of layered dielectrics. Each charge has the lowest form that a search found near that site with the charge kept at the defect. Where a level lies outside the stack's gap, one of its charges is only metastable, and may lie several eV over a form that gives its carrier to the bands. A layer's band edges are calculated apart, in the same functional on a k-mesh, and lined up by the potential at its inner atoms. They are the bulk material's, and lack a thin layer's confinement, though a monolayer's are those of the lone sheet. A crystal's have r²SCAN's shift from spin–orbit coupling, which nothing else has, and a glass's lie in the tails of its bands. Against 10 measured levels of dangling bonds at Si and SiC under SiO₂, HSE06 was 0.58 eV off on average (28% of the gap). That failed our check, as it did no better between like cases than predicting no change. On Si its +1/0 levels were on average 0.31 eV too low (28%), and its 0/−1 levels 0.13 eV too high (12%). On SiC those of a C adatom over a second-layer C, which may not be the measured centre, were 2.01 eV too high (62%). Against 46 measured levels of main-group defects in bulk crystals, placed in the middle of such stacks' channels, HSE06 gave a value for 43, and was 0.13 eV off on average (7% of the gap). That missed our marks, but beat predicting no change between like cases. Against 24 measured levels of transition metals placed likewise, HSE06 was 0.18 eV off on average (13% of the gap). That passed our check. Against 7 measured valence offsets of heterojunctions, HSE06 was 0.12 eV off on average (23% of their size). That missed our marks, but beat predicting no change between like cases. HSE06's isotropic hyperfine couplings were a median of 22% from 9 measured ones. That missed our marks, but beat predicting no change between like cases."], "members": [{"member": "0.7 Å into the Al₀.₂₅Ga₀.₇₅As from interface 1, the (001) interface of GaAs under Al₀.₂₅Ga₀.₇₅As (at Ga105, which was bonded to four As)", "HSE06": 1.84, "HISS": 1.88, "r²SCAN": 1.98}, {"member": "3.5 Å into the Al₀.₂₅Ga₀.₇₅As from interface 1, the (001) interface of GaAs under Al₀.₂₅Ga₀.₇₅As (at Ga127, which was bonded to four As)", "HSE06": 1.85, "HISS": 1.89, "r²SCAN": 1.99}, {"member": "6.4 Å into the Al₀.₂₅Ga₀.₇₅As from interface 1, the (001) interface of GaAs under Al₀.₂₅Ga₀.₇₅As (at Ga137, which was bonded to four As)", "HSE06": 1.85, "HISS": 1.88, "r²SCAN": 1.99}], "agreement": {"margin": 0.05, "all methods": {"on_each_member's_sign": {"agree": 3, "disagree": 0}, "on_each_pair's_order": {"agree": 0, "disagree": 0, "too_close_to_tell": 3}}, "HISS against HSE06": {"on_each_member's_sign": {"agree": 3, "disagree": 0}, "on_each_pair's_order": {"agree": 0, "disagree": 0, "too_close_to_tell": 3}, "mean_difference": 0.0367, "mean_absolute_difference_as_percent_of_the_mean_size": 2.0, "mean_absolute_difference_in_changes_between_members_as_percent_of_their_mean_size": null}, "r²SCAN against HSE06": {"on_each_member's_sign": {"agree": 3, "disagree": 0}, "on_each_pair's_order": {"agree": 0, "disagree": 0, "too_close_to_tell": 3}, "mean_difference": 0.14, "mean_absolute_difference_as_percent_of_the_mean_size": 7.6, "mean_absolute_difference_in_changes_between_members_as_percent_of_their_mean_size": null}}}, {"quantity": "the formation energy of charge 0, in eV, with atoms exchanged with their elements", "methods_and_checks": ["Plane-wave PAW DFT, with waves that fade out about a cutoff of 510 eV and end at 561, the one k-point (¼, ¼, ¼) and 0.01 eV of Gaussian smearing. The meta-GGA r²SCAN and the screened hybrid HSE06 each relaxed all the atoms, at a fixed lattice. Each cell is a periodic stack of 200 to 350 atoms or so, and a charge's images are corrected for in a model of layered dielectrics. Each charge has the lowest form that a search found near that site with the charge kept at the defect. Where a level lies outside the stack's gap, one of its charges is only metastable, and may lie several eV over a form that gives its carrier to the bands. A layer's band edges are calculated apart, in the same functional on a k-mesh, and lined up by the potential at its inner atoms. They are the bulk material's, and lack a thin layer's confinement, though a monolayer's are those of the lone sheet. A crystal's have r²SCAN's shift from spin–orbit coupling, which nothing else has, and a glass's lie in the tails of its bands. Against 10 measured levels of dangling bonds at Si and SiC under SiO₂, HSE06 was 0.58 eV off on average (28% of the gap). That failed our check, as it did no better between like cases than predicting no change. On Si its +1/0 levels were on average 0.31 eV too low (28%), and its 0/−1 levels 0.13 eV too high (12%). On SiC those of a C adatom over a second-layer C, which may not be the measured centre, were 2.01 eV too high (62%). Against 46 measured levels of main-group defects in bulk crystals, placed in the middle of such stacks' channels, HSE06 gave a value for 43, and was 0.13 eV off on average (7% of the gap). That missed our marks, but beat predicting no change between like cases. Against 24 measured levels of transition metals placed likewise, HSE06 was 0.18 eV off on average (13% of the gap). That passed our check. Against 7 measured valence offsets of heterojunctions, HSE06 was 0.12 eV off on average (23% of their size). That missed our marks, but beat predicting no change between like cases. HSE06's isotropic hyperfine couplings were a median of 22% from 9 measured ones. That missed our marks, but beat predicting no change between like cases."], "members": [{"member": "0.7 Å into the Al₀.₂₅Ga₀.₇₅As from interface 1, the (001) interface of GaAs under Al₀.₂₅Ga₀.₇₅As (at Ga105, which was bonded to four As)", "HSE06": 2.52, "HISS": 2.76, "r²SCAN": 2.41}, {"member": "3.5 Å into the Al₀.₂₅Ga₀.₇₅As from interface 1, the (001) interface of GaAs under Al₀.₂₅Ga₀.₇₅As (at Ga127, which was bonded to four As)", "HSE06": 2.5, "HISS": 2.74, "r²SCAN": 2.4}, {"member": "6.4 Å into the Al₀.₂₅Ga₀.₇₅As from interface 1, the (001) interface of GaAs under Al₀.₂₅Ga₀.₇₅As (at Ga137, which was bonded to four As)", "HSE06": 2.49, "HISS": 2.73, "r²SCAN": 2.39}], "agreement": {"margin": 0.05, "all methods": {"on_each_member's_sign": {"agree": 3, "disagree": 0}, "on_each_pair's_order": {"agree": 0, "disagree": 0, "too_close_to_tell": 3}}, "HISS against HSE06": {"on_each_member's_sign": {"agree": 3, "disagree": 0}, "on_each_pair's_order": {"agree": 0, "disagree": 0, "too_close_to_tell": 3}, "mean_difference": 0.24, "mean_absolute_difference_as_percent_of_the_mean_size": 9.6, "mean_absolute_difference_in_changes_between_members_as_percent_of_their_mean_size": null}, "r²SCAN against HSE06": {"on_each_member's_sign": {"agree": 3, "disagree": 0}, "on_each_pair's_order": {"agree": 0, "disagree": 0, "too_close_to_tell": 3}, "mean_difference": -0.103, "mean_absolute_difference_as_percent_of_the_mean_size": 4.1, "mean_absolute_difference_in_changes_between_members_as_percent_of_their_mean_size": null}}}, {"quantity": "the formation energy of charge −1, in eV, with atoms exchanged with their elements and the Fermi level at the valence edge of GaAs", "methods_and_checks": ["Plane-wave PAW DFT, with waves that fade out about a cutoff of 510 eV and end at 561, the one k-point (¼, ¼, ¼) and 0.01 eV of Gaussian smearing. The meta-GGA r²SCAN and the screened hybrid HSE06 each relaxed all the atoms, at a fixed lattice. Each cell is a periodic stack of 200 to 350 atoms or so, and a charge's images are corrected for in a model of layered dielectrics. Each charge has the lowest form that a search found near that site with the charge kept at the defect. Where a level lies outside the stack's gap, one of its charges is only metastable, and may lie several eV over a form that gives its carrier to the bands. A layer's band edges are calculated apart, in the same functional on a k-mesh, and lined up by the potential at its inner atoms. They are the bulk material's, and lack a thin layer's confinement, though a monolayer's are those of the lone sheet. A crystal's have r²SCAN's shift from spin–orbit coupling, which nothing else has, and a glass's lie in the tails of its bands. Against 10 measured levels of dangling bonds at Si and SiC under SiO₂, HSE06 was 0.58 eV off on average (28% of the gap). That failed our check, as it did no better between like cases than predicting no change. On Si its +1/0 levels were on average 0.31 eV too low (28%), and its 0/−1 levels 0.13 eV too high (12%). On SiC those of a C adatom over a second-layer C, which may not be the measured centre, were 2.01 eV too high (62%). Against 46 measured levels of main-group defects in bulk crystals, placed in the middle of such stacks' channels, HSE06 gave a value for 43, and was 0.13 eV off on average (7% of the gap). That missed our marks, but beat predicting no change between like cases. Against 24 measured levels of transition metals placed likewise, HSE06 was 0.18 eV off on average (13% of the gap). That passed our check. Against 7 measured valence offsets of heterojunctions, HSE06 was 0.12 eV off on average (23% of their size). That missed our marks, but beat predicting no change between like cases. HSE06's isotropic hyperfine couplings were a median of 22% from 9 measured ones. That missed our marks, but beat predicting no change between like cases."], "members": [{"member": "0.7 Å into the Al₀.₂₅Ga₀.₇₅As from interface 1, the (001) interface of GaAs under Al₀.₂₅Ga₀.₇₅As (at Ga105, which was bonded to four As)", "HSE06": 4.16, "HISS": 4.63, "r²SCAN": 3.82}, {"member": "3.5 Å into the Al₀.₂₅Ga₀.₇₅As from interface 1, the (001) interface of GaAs under Al₀.₂₅Ga₀.₇₅As (at Ga127, which was bonded to four As)", "HSE06": 4.09, "HISS": 4.57, "r²SCAN": 3.77}, {"member": "6.4 Å into the Al₀.₂₅Ga₀.₇₅As from interface 1, the (001) interface of GaAs under Al₀.₂₅Ga₀.₇₅As (at Ga137, which was bonded to four As)", "HSE06": 4.09, "HISS": 4.56, "r²SCAN": 3.77}], "agreement": {"margin": 0.05, "all methods": {"on_each_member's_sign": {"agree": 3, "disagree": 0}, "on_each_pair's_order": {"agree": 0, "disagree": 0, "too_close_to_tell": 3}}, "HISS against HSE06": {"on_each_member's_sign": {"agree": 3, "disagree": 0}, "on_each_pair's_order": {"agree": 2, "disagree": 0, "too_close_to_tell": 1}, "mean_difference": 0.473, "mean_absolute_difference_as_percent_of_the_mean_size": 11.5, "mean_absolute_difference_in_changes_between_members_as_percent_of_their_mean_size": null}, "r²SCAN against HSE06": {"on_each_member's_sign": {"agree": 3, "disagree": 0}, "on_each_pair's_order": {"agree": 0, "disagree": 0, "too_close_to_tell": 3}, "mean_difference": -0.327, "mean_absolute_difference_as_percent_of_the_mean_size": 7.9, "mean_absolute_difference_in_changes_between_members_as_percent_of_their_mean_size": null}}}]}